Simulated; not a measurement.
{"formula": "SrAg2SnSe2S2", "space_group": "C2", "property": "relaxed structure and formation energy", "method": {"name": "r²SCAN+rVV10", "program": "dft"}, "notes": ["A learned potential took the relaxation's first steps, and DFT finished it. No distortion of lower symmetry was looked for, except any that an order of spins or orbitals brings, so the crystal may be unstable against one.", "The values with spin–orbit coupling rest on a further run, with no atom moved. All the others leave it out.", "The hull is built from a list of measured and predicted phases of these elements, in the same method. Most of those were relaxed by a learned potential and then loosely by DFT, which in a few left the potential's cell as it was.", "In our tests the cohesive energies of 22 transition metals missed by 0.4 eV per atom on average, and a compound carries its elements' errors in proportion.", "Our list of phases has no other structure of this formula, so none was compared.", "r²SCAN+rVV10 puts Cu's and Ag's filled d levels too high, so such a compound's gap is typically 0.6 to 1.1 eV too narrow, and can close."], "caution": "Some of these results are doubtful; see the notes after them.", "values": {"formation_energy_eV_per_atom": -0.836, "energy_above_hull_meV_per_atom": 25, "cohesive_energy_eV_per_atom": 3.75, "band_gap_eV": 0.31, "gap_is_direct": false, "least_direct_gap_eV": 0.8, "density_g_per_cm3": 5.36, "volume_Å3_per_atom": 24.94, "magnetic_order": "none", "formation_energy_with_spin_orbit_eV_per_atom": -0.833, "band_gap_with_spin_orbit_eV": 0.31, "least_direct_gap_with_spin_orbit_eV": 0.8, "dimensions_of_bonding": 3, "is_polar": true, "nearest_neighbours_Å": {"Sn–S": 2.41, "Ag–S": 2.48, "Sn–Se": 2.53, "Sr–Se": 3.25}, "neighbours": {"Ag": "2 S at 2.48 and 2.72 Å, 2 Se at 2.59 and 2.88 Å and 1 Ag at 2.97 Å [AgS₂Se₂, with angles of 89 to 175°]", "Sr": "4 Se (2 at 3.25 and 2 at 3.33 Å) and 4 S (2 at 3.26 and 2 at 3.29 Å) [SrSe₄S₄ triangular dodecahedron]", "Sn": "2 S at 2.41 Å and 2 Se at 2.53 Å [SnS₂Se₂ tetrahedron, angles 106 to 112°]", "Se": "1 Sn at 2.53 Å, 2 Ag at 2.59 and 2.88 Å and 2 Sr at 3.25 and 3.33 Å", "S": "1 Sn at 2.41 Å, 2 Ag at 2.48 and 2.72 Å and 2 Sr at 3.26 and 3.29 Å"}, "shortest_distances_of_other_pairs_Å": {"Ag–Sn": 3.73, "Ag–Sr": 3.87, "Sr–Sn": 3.95}, "lowest_mixture_of_other_formulas": [{"formula": "Ag8SnSe6", "space_group": "Pmn2_1", "share_of_atoms": 0.438, "formation_energy_eV_per_atom": -0.191, "structure_is_from": "the Materials Project"}, {"formula": "SrSnS3", "space_group": "Pnma", "share_of_atoms": 0.354, "formation_energy_eV_per_atom": -1.339, "structure_is_from": "the Materials Project"}, {"formula": "SrS", "space_group": "Fm-3m", "share_of_atoms": 0.075, "formation_energy_eV_per_atom": -2.489, "structure_is_from": "the Materials Project"}, {"formula": "AgSnSe2", "space_group": "R-3m", "share_of_atoms": 0.067, "formation_energy_eV_per_atom": -0.357, "structure_is_from": "the Materials Project"}, {"formula": "Sr2SnSe5", "space_group": "P2_12_12", "share_of_atoms": 0.067, "formation_energy_eV_per_atom": -1.394, "structure_is_from": "the Materials Project"}], "energy_above_that_mixture_meV_per_atom": 25}, "structure": {"cell": {"a": 10.554, "b": 7.187, "c": 7.034, "beta": 131.59}, "sites": [["Ag", "4c", 0.1876, 0, 0.1737], ["Sr", "2a", 0, 0.4975, 0], ["Sn", "2b", 0, 0.0155, 0.5], ["Se", "4c", 0.1779, 0.803, 0.4721], ["S", "4c", 0.1775, 0.2027, 0.8786]], "relaxed_in": "r²SCAN+rVV10", "before_relaxation": {"source": "a calculated one from the Open Quantum Materials Database", "space_group": "C2", "cell": {"a": 10.671, "b": 7.415, "c": 7.083, "beta": 131.49}, "sites": [["Ag", "4c", 0.1898, 0, 0.1757], ["Sr", "2a", 0, 0.5011, 0], ["Sn", "2b", 0, 0.0113, 0.5], ["Se", "4c", 0.1825, 0.8067, 0.4749], ["S", "4c", 0.1821, 0.193, 0.8814]]}}, "notes_on_the_results": {"notes": ["With a gap as narrow as this crystal's, r²SCAN+rVV10 can put the wrong valley lowest, as it does in Ge.", "Through its 2 Se and 2 S, Ag shares edges with 4 Sr, and corners with 4 Ag (Ag–S/Se–Ag 147 to 149°) and 4 Sn. Through its 4 Se and 4 S, Sr shares edges with 8 Ag and 2 Sn, and corners with 8 Sr and 4 Sn. Through its 2 Se and 2 S, Sn shares edges with 2 Sr, and corners with 8 Ag and 4 Sr.", "The formation energy is relative to fcc Ag, fcc Sr (ferromagnetic in r²SCAN+rVV10, unlike the real metal; the moments lower that metal by about 8 meV per Sr atom), grey Sn, trigonal Se and orthorhombic S₈.", "No moments survive from a start with parallel spins.", "The band gap is indirect, from the zone-boundary point k = (1, 0, 0) to Γ. The least direct gap lies at the zone-boundary point k = (1, 0, 0). Here k is in the reciprocal axes of the conventional cell."], "on_the_method": {"known_error": "On compounds with a large volume per atom in our tests, it missed measured formation enthalpies by 0.06 eV per atom and volumes by 1.7% on average. Its competing phases and elements may have used any of our builds. Put on one zero, their energies agreed within 0.13 meV per atom in nine of ten, but about one magnetic run in fifty ended in another state."}}, "run_times": {"relaxation_and_ground_state": ["The learned potential PET-MAD, first guess at the structure, which DFT may not use (8 atoms): 16 s on 4 vCPUs (AMD EPYC).", "r²SCAN+rVV10 single point, 4 runs (8 atoms): from 9 s (4×4×4 k-mesh) to 24 s (6×6×6 k-mesh) on 4 vCPUs (AMD EPYC), summing to 73 s.", "r²SCAN+rVV10 relaxation (8 atoms, 100 k-points, 8 steps): 15 s on 16 vCPUs (AMD EPYC).", "r²SCAN+rVV10 single point with band energies (8 atoms, 108 k-points, bands at 164 k-points): 15 s on 16 vCPUs (AMD EPYC).", "r²SCAN+rVV10 single point with band energies (8 atoms, 108 k-points, bands at 10 k-points): 15 s on 4 vCPUs (AMD EPYC).", "r²SCAN+rVV10+SOC single point with band energies (8 atoms, 4×4×4 k-mesh, bands at 11 k-points): 12 s on 16 vCPUs (AMD EPYC).", "Together these used 18 vCPU-minutes."]}}